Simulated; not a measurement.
{"formula": "K3LiNp2O6", "space_group": "C2/m", "property": "effective masses", "method": {"name": "r²SCAN without spin–orbit coupling or phonons, as the bare bands' conductivity masses, averaged over each edge's carriers at 300 K", "program": "The DFT code and BoltzTraP2 26.3.1"}, "notes": ["A carrier's mass is the harmonic mean over directions.", "The distance to the next band is the least at one k-point, among the states within 0.1 eV of the edge.", "The masses are averaged over magnetic domains.", "The moments are held in their order, which a real crystal may have lost at 300 K. Another order, even of nearly the same energy, can halve or double a heavy mass.", "Values are capped at 50 mₑ. A heavier mass is only rough, and the interpolation's noise can make it far too light.", "The magnetic cell is 4 times as large as the crystal's primitive cell. That folds the bands, so the next band can be the same one, brought from another wavevector.", "In reality an actinide's 5f bands are much changed by spin–orbit coupling and by correlation, which are left out, so the figures for any edge that is made of them are only a rough guide.", "The remaining notes are on the crystal's structure and ground state.", "A partly filled 5f shell has several states in r²SCAN, and a calculation can end in one that is up to 0.1 eV per atom above the lowest, with another gap and another ranking of the magnetic orders.", "The ground state's moments on neptunium are the spins alone, without the orbital moments that spin–orbit coupling brings. The real moments on neptunium, and their order, may be quite different, or they may vanish.", "r²SCAN puts the filled 5f levels of neptunium too high and the empty ones too low, so the real gap may be much wider than r²SCAN's, as it was by 1.5 to 2 eV in our tests of three dioxides.", "With spin–orbit coupling a gap in r²SCAN is usually too narrow, so it needn't be nearer the real one than the gap without.", "r²SCAN can choose the wrong magnetic order, or give one to a crystal that really has none."], "caution": "Some of these results are doubtful; see the notes after them.", "structure": {"cell": {"a": 6.008, "b": 10.462, "c": 6.465, "beta": 107.56}, "sites": [["K", "2a", 0, 0, 0], ["K", "4g", 0, 0.3458, 0], ["Li", "2d", 0, 0.5, 0.5], ["Np", "4h", 0, 0.167, 0.5], ["O", "4i", 0.2072, 0, 0.6863], ["O", "8j", 0.2444, 0.3191, 0.6939]], "relaxed_in": "r²SCAN", "starting_structure": "a calculated one from the Alexandria database"}, "values": {"electron_mass_mₑ": 29, "electron_masses_by_direction_mₑ": {"along a": 15, "along b": 37, "normal to the ab plane": "over 50"}, "electron_density_of_states_mass_mₑ": 15, "effective_density_of_conduction_states_at_300_K_per_cm3": 1.5e+21, "distance_to_the_next_conduction_band_of_its_spin_eV": 0.0, "hole_mass_mₑ": 48, "hole_masses_by_direction_mₑ": {"along a": 22, "along b": "over 50", "normal to the ab plane": "over 50"}, "hole_density_of_states_mass_mₑ": 25, "effective_density_of_valence_states_at_300_K_per_cm3": 3.1e+21, "distance_to_the_next_valence_band_of_its_spin_eV": 0.0}, "ground_state": {"method": "r²SCAN", "program": "dft", "energy_above_hull_meV_per_atom": 40, "magnetic_order": "antiferromagnetic"}, "notes_on_the_results": {"notes": ["Electrons: 14.7 mₑ along a, 36.9 along b and 130 normal to the ab plane, with a harmonic mean of 29.2. Their density-of-states mass, with all bands and valleys, is 15.1 mₑ. At the edge's own wavevector, the next band of its spin lies 0.04 eV higher. Among the states within 0.1 eV of the edge, that vertical distance falls to zero.", "Holes: 22.0 mₑ along a, 64 along b and 650 normal to the ab plane, with a harmonic mean of 48.0. Their density-of-states mass, with all bands and valleys, is 24.8 mₑ. Two bands of one spin meet at the edge, to within 5 meV.", "The gap of these bands, 1.34 eV, is well under HSE06's, 3.33, so their edges may be other states than the real ones, or have other shapes.", "The remaining notes are on the crystal's structure and ground state.", "The ground state's band edges weren't searched for again with spin–orbit coupling, so its gap with that may be too wide."], "on_the_method": {"known_error": "We have no test on magnets or on bands as narrow as its electrons' and holes', whose masses depend strongly on the functional, and whose real carriers often hop as small polarons."}}, "run_times": {"this_property": ["r²SCAN single point with band energies, 6 runs (48 atoms, 60 k-points, spin-polarised): from 13 min (bands at 43 k-points) to 35 min (bands at 262 k-points) on 32 vCPUs (Intel Xeon), summing to 2.0 h.", "BoltzTraP2, band interpolation and Boltzmann transport (48 atoms, 46 bands, 277 irreducible k-points): 8 s on 4 vCPUs (Intel Xeon).", "Together these used 64 vCPU-hours."]}}